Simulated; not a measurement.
{"formula": "NiZn6", "space_group": "Cmcm", "property": "Bader charges", "method": {"name": "r²SCAN, with Bader's analysis of the density", "program": "our DFT code", "known_error": "In our tests on over 100 crystals, our DFT code's and VASP's mean charges of an element differed by 0.01 e in the median, and by about 0.3 e at most, in perchlorates, where our DFT code's match a calculation with all the electrons."}, "notes": ["Sites are numbered by element in the order of the structure's list, and are given only where an element's atoms differ by 0.05 e or more.", "A Bader charge is not an oxidation state: in a salt it's usually smaller, and in an alloy it also counts how the atoms share the space.", "Our own script averages the atoms' charges, and gives any maximum of the density on a bond between two like atoms of a non-metal or metalloid to those atoms.", "Electrons between the atoms, as in an electride, count as an atom's unless the density has a maximum there."], "structure": {"cell": {"a": 7.246, "b": 6.399, "c": 8.366}, "sites": [["Ni", "4c", 0, 0.0327, 0.25], ["Zn", "8e", 0.1801, 0, 0], ["Zn", "8f", 0, 0.3453, 0.087], ["Zn", "8g", 0.1877, 0.7107, 0.25]], "relaxed_in": "r²SCAN", "starting_structure": "a calculated one from the Alexandria database"}, "values": {"mean_charges_e": {"Ni": -0.53, "Zn": 0.09}, "charges_of_unlike_sites_e": {"Zn1": 0.04, "Zn2": 0.05, "Zn3": 0.17}, "mean_basin_volumes_Å3": {"Ni": 13.1, "Zn": 14.0}}, "ground_state": {"method": "r²SCAN", "program": "our DFT code", "energy_above_hull_meV_per_atom": 48, "magnetic_order": "none"}, "run_times": {"this_property": ["Our DFT code, r²SCAN single point with Bader charges (14 atoms, 500 k-points): 22 s on 16 vCPUs (AMD EPYC)."]}}